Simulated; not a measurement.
{"formula": "NaYbP2S6", "space_group": "P-1", "property": "relaxed structure and ground state", "method": {"name": "optB88-vdW", "program": "VASP 6.6.1", "in_general": "The crystal is relaxed with density functional theory in VASP, a plane-wave PAW code, using optB88-vdW, a nonlocal van der Waals functional, with spin. DFT starts from a learned potential's guess (PET-MAD or PET-OMat) where that lies near the starting structure, and from the starting structure too where the guess goes far. A few collinear magnetic orders are tried wherever a moment survives, and the relaxation keeps the starting symmetry unless such an order lowers it. All this is at 0 K, for perfectly ordered crystals, without zero-point energy, spin–orbit coupling or a Hubbard U. VASP gives the energies, forces and stresses, and our own optimiser moves the atoms and the cell, with the stress corrected for the finite cutoff.", "caveats": ["The ground state's runs didn't search the filling of the open d or f shell, so a state of lower energy, perhaps with a gap, may have been missed."]}, "notes": ["Yb's 4f electrons are in the valence. Functionals often place such levels poorly, and we haven't tested optB88-vdW on them."], "caution": "Some of these results are doubtful; see the notes after them.", "structure": {"cell": {"a": 6.895, "b": 7.109, "c": 9.136, "alpha": 87.58, "beta": 87.22, "gamma": 88.82}, "sites": [["Na", "2i", 0.0357, 0.101, 0.2254], ["Yb", "2i", 0.4825, 0.6181, 0.246], ["P", "2i", 0.1511, 0.5369, 0.5321], ["P", "2i", 0.4331, 0.8882, 0.9349], ["S", "2i", 0.1402, 0.5316, 0.7553], ["S", "2i", 0.2003, 0.7918, 0.0621], ["S", "2i", 0.2042, 0.7936, 0.4339], ["S", "2i", 0.3328, 0.3319, 0.4498], ["S", "2i", 0.3522, 0.3171, 0.0652], ["S", "2i", 0.3691, 0.0145, 0.7391]], "relaxed_in": "optB88-vdW", "starting_structure": "a measured one from the Crystallography Open Database", "before_relaxation": {"space_group": "P-1", "cell": {"a": 6.824, "b": 7.037, "c": 9.107, "alpha": 87.17, "beta": 87.62, "gamma": 88.3}, "sites": [["Na", "2i", 0.0317, 0.1023, 0.2323], ["Yb", "2i", 0.4727, 0.6186, 0.2441], ["P", "2i", 0.15, 0.536, 0.5269], ["P", "2i", 0.4341, 0.8913, 0.9355], ["S", "2i", 0.153, 0.5268, 0.7489], ["S", "2i", 0.2023, 0.7959, 0.059], ["S", "2i", 0.2029, 0.7916, 0.4293], ["S", "2i", 0.3329, 0.3335, 0.4425], ["S", "2i", 0.3536, 0.3193, 0.0595], ["S", "2i", 0.3762, 0.0191, 0.7402]]}}, "values": {"volume_Å3_per_atom": 22.34, "density_g_per_cm3": 3.35, "formation_energy_eV_per_atom": -0.868, "band_gap_eV": 0.0, "magnetic_order": "ferromagnetic", "net_spin_moment_μB_per_formula_unit": 0.94, "largest_atomic_spin_moment_μB": 0.51}, "measured": ["Measured at an unlisted temperature: a = 6.824 Å, b = 7.037 Å, c = 9.107 Å, α = 87.17°, β = 87.62° and γ = 88.30° (Goh et al., Journal of Solid State Chemistry 160, 195, 2001; COD 1526108). The relaxed volume is 2.4% larger. In the measured cell, the relaxed fractional coordinates put every atom within 0.11 Å of its measured place."], "notes_on_the_results": {"notes": ["Relaxed NaYbP₂S₆: space group P-1, 20 atoms in the primitive cell, 22.34 Å³ per atom, 3.35 g/cm³", "Neighbours: Na has 8 S at 2.87 to 3.55 Å [1 more S at 4.19 Å]. Yb has 8 S at 2.79 to 3.15 Å. P1 and P2 have 3 S at 2.03 to 2.06 Å and 1 P at 2.26 to 2.27 Å. S1 and S6 have 1 P at 2.03 to 2.04 Å, 1 Yb at 2.79 to 2.84 Å and 1 Na at 2.87 to 2.92 Å. S2 has 1 P at 2.05 Å, 1 Yb at 2.86 Å and 2 Na at 2.89 and 3.21 Å. S3 has 1 P at 2.03 Å, 1 Yb at 2.82 Å and 2 Na at 3.08 and 3.55 Å. S4 has 1 P at 2.05 Å, 2 Yb at 2.87 and 3.15 Å and 1 Na at 3.45 Å. S5 has 1 P at 2.06 Å, 2 Yb at 2.94 and 3.03 Å and 1 Na at 2.98 Å. The shortest Yb–P distance is 3.39 Å and Na–P 3.61 Å.", "DFT ends in this structure from the starting structure.", "Formation energy: −0.868 eV per atom, from bcc Na (space group Im-3m), fcc Yb (space group Fm-3m), black P (space group Cmce; measured enthalpies usually start from red P or else from white P, which lies higher) and orthorhombic S₈ (space group Fddd).", "Magnetism: undecided, since the lowest states are too close to rank with confidence. One has opposed spins and no net moment, and the results here are for another, which is ferromagnetic, with a net moment of 0.94 μB per formula unit (μ₀M = 0.049 T). The moments within atomic spheres, whose radii are about 0.4 of each atom's shortest bond and so grow with it, are Yb 0.51, S1 0.03, S2 0.03, S3 0.07, S4 0.03 μB.", "This is the lowest state found from 17 collinear starts (one more did not converge). On the structure relaxed from parallel spins, rougher runs with fewer k-points give the states these energies in meV per Yb, by the share of Yb–Yb pairs that are opposed: parallel, 0; none at 4.86 Å, none at 4.88 Å and 2/3 at 6.90 Å, +3.7; none at 4.86 Å, none at 4.88 Å and 1/3 at 6.90 Å, +4.6; none at 4.86 Å, all at 4.88 Å and none at 6.90 Å, +5.3; all at 4.86 Å, none at 4.88 Å and none at 6.90 Å, +5.3. With the full k-points, and relaxed only where that promised a gain, the best other state lies 3.1 meV per Yb higher. The list leaves out further states, from +6.0 up.", "Band gap (optB88-vdW): none, so it is a metal. The density of states at the Fermi level, averaged over about 0.1 eV, is 1.00 per eV per atom. Its spin polarisation is 77%, in favour of the minority spin. It is on the verge of being a half-metal, and isn't counted as one: the majority spin has a gap of 2.69 eV, with the Fermi level within 0.05 eV of its lower edge."]}, "run_times": {"this_calculation": ["VASP, optB88-vdW single point, 23 runs: from 2.1 min (20 atoms, 12 k-points, spin-polarised, light settings) to 4.8 h (40 atoms, 30 k-points, spin-polarised, light settings) on 32 vCPUs, summing to 37 h.", "The learned potential PET-OMat, finite-difference Hessian to precondition DFT's relaxation, 3 runs (20 atoms): 12 to 14 s each on 4 vCPUs (AMD EPYC), summing to 39 s.", "VASP, optB88-vdW relaxation, unfinished (20 atoms, 48 k-points, spin-polarised): 10 h on 32 vCPUs (AMD EPYC).", "VASP, optB88-vdW relaxation, 2 runs (20 atoms, spin-polarised): 33 min (54 k-points, 4 steps) and 36 min (24 k-points, 6 steps) on 32 vCPUs.", "VASP, optB88-vdW single point, unfinished (80 atoms, 18 k-points, spin-polarised, light settings): 10 h on 32 vCPUs (AMD EPYC).", "VASP, optB88-vdW single point with band energies (20 atoms, 120 k-points, bands at 199 k-points, spin-polarised): 41 min on 32 vCPUs (AMD EPYC).", "Together these used 1891 vCPU-hours."]}}